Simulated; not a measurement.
{"formula": "BiGa2BO6", "space_group": "C2/c", "property": "spin–orbit splittings at the band edges", "method": {"name": "r²SCAN with spin–orbit coupling", "program": "dft", "known_error": "In our tests on 11 semiconductors with no atom heavier than tellurium, r²SCAN's split-off energies were typically 5% under the measured ones (in Carrier and Wei, arXiv:cond-mat/0403409), while its gaps are usually too narrow, and its spin splittings have had only one test against measurement (Sakano et al., arXiv:1205.3005)."}, "notes": ["The bands, and so the gap, were made self-consistent with spin–orbit coupling, with no atom moved.", "The crystal has an inversion, which with time reversal keeps every level twofold, so no band's spins are split.", "Coordinates of k are in the reciprocal axes of the conventional cell.", "The remaining notes are on the crystal's structure and ground state.", "With spin–orbit coupling a gap in r²SCAN is usually too narrow, so it needn't be nearer the real one than the gap without."], "structure": {"cell": {"a": 10.525, "b": 8.685, "c": 6.043, "beta": 118.98}, "sites": [["Bi", "4e", 0, 0.1874, 0.25], ["Ga", "8f", 0.2026, 0.4325, 0.1399], ["B", "4e", 0, 0.8187, 0.25], ["O", "8f", 0.0853, 0.2694, 0.9799], ["O", "8f", 0.0987, 0.0841, 0.6978], ["O", "8f", 0.1662, 0.4106, 0.4136]], "relaxed_in": "r²SCAN", "starting_structure": "a calculated one from the Alexandria database"}, "values": {"r²SCAN_gap_without_the_coupling_eV": 3.59, "r²SCAN_gap_with_the_coupling_eV": 3.17, "valence_top_at": "near k = (0.85, 0, 0.07)", "conduction_bottom_at": "near k = (0.68, 0, 0.07)", "valence_spin_splitting_meV": 0, "valence_spin_splitting_coefficient_α_eV_Å": 0, "conduction_spin_splitting_meV": 0, "conduction_spin_splitting_coefficient_α_eV_Å": 0}, "ground_state": {"method": "r²SCAN", "program": "dft", "energy_above_hull_meV_per_atom": 83, "magnetic_order": "none"}, "notes_on_the_results": {"notes": ["Without the coupling, neither edge is a threefold level that lies clear of the other bands, so no split-off energy is given.", "The remaining notes are on the crystal's structure and ground state.", "Without spin–orbit coupling, a wide gap in r²SCAN of an oxide of Bi is typically within about 10% of the measured edge of absorption."]}, "run_times": {"this_property": ["r²SCAN+SOC single point with band energies (20 atoms, 45 k-points, with a search for the band edges over many further k-points): 18 s on 16 vCPUs (AMD EPYC)."]}}